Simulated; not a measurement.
{"material": "amorphous Si₆₉N₁₈C₁₃ at 2.655 g/cm³", "family": "covalent amorphous films", "design": {"base": "Si", "second": "C", "second_percent": 13, "third": "N", "third_percent": 18, "fourth": null, "fourth_percent": 0, "packing": 104}, "nominal_atomic_percent": {"C": 13.0, "N": 18.0, "Si": 69.0}, "method": "One cell of this glass, which learned potentials quenched from the melt and DFT then relaxed. One cell's values scatter about the glass's. Springs hindered gas molecules from forming while it was hot, and where there is Si they also hinder any O from bonding to C or H. The density is an input. So fast a quench leaves far more dangling bonds than a real film has, and the composition may really crystallise or unmix. VASP then calculated the cells in r²SCAN+rVV10 at one k-point, without spin. A cell counts as relaxed if no force is over 0.15 eV/Å. A learned potential proposes how the ions follow a strain or a field, and directions in which it slides are pinned. That can leave one cell's modulus a fifth too high. The moduli are Voigt's averages, an upper bound. Neighbours are counted within 0.4 Å of the sum of their covalent radii but not across four-membered rings, and their means are over the atoms other than hydrogen. The mean bond length averages each kind of bond's median, and leaves out bonds to hydrogen. The formation energy is from the elements' crystals and molecules, whose runs had their own cutoff and k-meshes, with no correction. The electrons' responses are plain r²SCAN's. The spectrum is of independent electrons on a finer mesh, with the empty bands raised by HSE06's shift. The index is at 633 nm, from ε∞ in a finite field, with that spectrum's dispersion. A defect's absorption can pull a cell's index below √ε∞.", "check_against_measurements": {"summary": "Against measurements on deposited films, at their measured densities, this method's mean error, and its root-mean-square error in a change, were: Young's modulus 15% high and 31% (9 cases, and 4 with no value); index 31% high and 76% (10 cases, and 7 with no value); dielectric constant κ 4% low and 23% (13 cases, and 1 with no value). Over amorphous materials of all sorts, they were 1% high and 2% for 50 bond lengths, and 1% high and 13% for 53 coordination numbers. The index did no better than predicting no change. No formation energy or thermal conductivity was compared.", "properties": {"Young's modulus": {"bar": "missed, with an error in a change of 31%, against a bar of 22% and 143% for predicting no change", "least_change_taken_as_resolved": "37%"}, "dielectric constant κ": {"bar": "missed, with an error in a change of 23%, against a bar of 15% and 40% for predicting no change", "least_change_taken_as_resolved": "27%"}, "mean bond length": {"bar": "missed, with an error in a change of 2.7% among films, against a bar of 2% and 22% for predicting no change", "least_change_taken_as_resolved": "4%"}, "mean coordination number": {"bar": "missed, with an error in a change of 13% (15% among films), against a bar of 10% and 69% for predicting no change", "least_change_taken_as_resolved": "17%"}}, "failed": {"refractive index": "an error in a change of 76%, against a bar of 3.5% and 18% for predicting no change"}}, "atoms_in_the_cell": {"C": 13, "N": 18, "Si": 69}, "density_g_per_cm3": 2.655, "mean_coordination": 3.74, "mean_bond_length_angstrom": 2.071, "formation_energy_ev_per_atom": -0.107, "pressure_gpa": -2.129, "failures": ["It gave no elastic constants. The learned potential, which proposes the ions' moves, kept sliding into other minima."], "structure_from_the_learned_potential": {"cubic_cell_side_angstrom": 11.364, "positions_angstrom": {"C": [[8.714, 2.584, 0.368], [4.784, 1.234, 3.297], [5.904, 3.004, 1.174], [7.771, 4.98, 5.173], [10.631, 8.74, 2.762], [11.158, 8.879, 6.084], [8.735, 2.174, 6.253], [9.375, 8.243, 8.464], [8.486, 2.388, 3.354], [7.323, 7.66, 10.567], [10.494, 0.486, 10.31], [9.705, 11.08, 4.495], [5.159, 5.626, 6.572]], "N": [[3.094, 3.311, 2.123], [10.683, 4.077, 4.967], [9.816, 9.152, 11.306], [9.856, 11.077, 7.558], [6.268, 6.976, 3.48], [5.984, 2.953, 6.817], [0.344, 9.493, 9.191], [8.529, 8.198, 4.681], [5.238, 4.34, 3.728], [8.394, 1.762, 8.903], [7.664, 4.811, 2.293], [9.122, 11.268, 1.683], [0.006, 1.429, 5.618], [0.783, 10.466, 0.746], [8.056, 10.395, 9.617], [6.483, 1.012, 10.538], [7.742, 8.902, 1.978], [5.982, 9.724, 4.249]], "Si": [[11.121, 10.174, 10.722], [6.366, 0.414, 4.066], [3.726, 2.042, 9.805], [1.875, 8.675, 9.468], [1.645, 3.052, 10.309], [9.144, 0.23, 9.074], [5.231, 1.52, 0.221], [0.99, 9.314, 2.068], [7.703, 3.1, 1.872], [2.007, 7.826, 0.43], [4.695, 5.654, 10.038], [3.837, 5.236, 7.902], [8.419, 4.913, 8.534], [9.614, 6.674, 7.68], [5.874, 7.579, 9.309], [3.112, 8.228, 5.554], [5.105, 7.465, 2.195], [1.791, 11.354, 7.866], [8.657, 8.794, 9.988], [6.22, 4.151, 10.961], [7.899, 5.859, 10.755], [7.208, 8.455, 3.596], [10.504, 9.435, 7.774], [0.713, 5.934, 0.911], [0.226, 1.568, 9.123], [0.289, 3.089, 6.086], [2.74, 3.064, 5.675], [11.23, 2.317, 2.142], [0.174, 7.029, 6.473], [4.395, 2.876, 7.63], [4.353, 0.01, 1.845], [2.541, 4.992, 2.081], [5.766, 11.161, 7.341], [4.196, 4.87, 5.068], [10.626, 6.813, 2.594], [9.853, 0.678, 6.098], [10.139, 3.834, 0.578], [2.322, 7.11, 7.58], [11.318, 0.76, 3.99], [0.045, 5.656, 4.578], [4.396, 9.454, 3.251], [3.331, 1.073, 4.47], [9.317, 9.537, 1.563], [6.54, 8.464, 0.736], [3.162, 10.891, 9.843], [3.767, 6.342, 0.707], [5.3, 9.261, 5.936], [9.425, 2.825, 7.958], [10.013, 9.204, 4.557], [7.573, 2.334, 10.289], [8.226, 6.812, 5.816], [6.707, 4.555, 6.731], [3.683, 0.783, 6.763], [6.905, 1.557, 6.234], [8.555, 0.548, 3.243], [1.95, 2.33, 1.18], [6.433, 10.92, 9.611], [0.083, 4.872, 10.257], [2.409, 6.12, 4.191], [8.969, 5.624, 1.492], [4.971, 9.438, 10.463], [6.727, 5.284, 3.641], [8.966, 3.451, 4.821], [1.841, 10.738, 3.82], [2.27, 0.058, 0.609], [6.116, 7.269, 6.883], [1.443, 9.808, 5.932], [4.758, 3.048, 2.624], [9.865, 1.128, 0.648]]}}, "structure_relaxed_by_dft": {"cubic_cell_side_angstrom": 11.364, "positions_angstrom": {"C": [[8.744, 2.585, 0.371], [4.793, 1.229, 3.318], [5.925, 3.017, 1.19], [7.785, 4.982, 5.156], [10.613, 8.75, 2.754], [11.153, 8.865, 6.083], [8.75, 2.19, 6.278], [9.297, 8.261, 8.442], [8.463, 2.379, 3.376], [7.265, 7.696, 10.584], [10.521, 0.475, 10.285], [9.701, 11.082, 4.487], [5.152, 5.665, 6.559]], "N": [[3.11, 3.285, 2.136], [10.708, 4.096, 4.949], [9.812, 9.157, 11.293], [9.862, 11.087, 7.552], [6.283, 6.984, 3.478], [5.987, 2.977, 6.8], [0.363, 9.373, 9.203], [8.524, 8.203, 4.671], [5.239, 4.377, 3.718], [8.348, 1.735, 8.934], [7.669, 4.82, 2.276], [9.114, 11.271, 1.672], [0.022, 1.416, 5.559], [0.809, 10.449, 0.733], [8.041, 10.401, 9.628], [6.508, 0.973, 10.642], [7.706, 8.933, 1.968], [5.967, 9.735, 4.275]], "Si": [[11.144, 10.153, 10.713], [6.382, 0.427, 4.068], [3.796, 2.119, 9.845], [1.353, 7.974, 9.537], [1.659, 3.08, 10.293], [9.135, 0.218, 9.078], [5.239, 1.525, 0.273], [0.972, 9.306, 2.072], [7.72, 3.099, 1.878], [2.049, 7.807, 0.502], [4.714, 5.659, 10.016], [3.836, 5.23, 7.902], [8.369, 4.945, 8.513], [9.589, 6.688, 7.662], [5.847, 7.619, 9.309], [3.183, 8.389, 5.68], [5.091, 7.46, 2.223], [1.784, 11.34, 7.93], [8.635, 8.794, 9.982], [6.226, 4.153, 10.958], [7.854, 5.901, 10.754], [7.201, 8.477, 3.594], [10.455, 9.416, 7.75], [0.754, 5.925, 1.056], [0.237, 1.588, 9.121], [0.542, 3.013, 5.464], [2.881, 3.086, 5.6], [11.289, 2.291, 2.095], [0.14, 6.992, 6.457], [4.424, 2.902, 7.655], [4.324, 11.344, 1.868], [2.581, 4.964, 2.114], [5.802, 11.21, 7.373], [4.208, 4.97, 5.026], [10.573, 6.828, 2.585], [9.853, 0.692, 6.089], [10.171, 3.845, 0.603], [2.27, 6.998, 7.512], [11.302, 0.683, 3.919], [0.047, 5.72, 4.541], [4.372, 9.416, 3.301], [3.355, 1.028, 4.499], [9.3, 9.54, 1.549], [6.468, 8.511, 0.74], [3.205, 11.135, 9.856], [3.803, 6.288, 0.719], [5.402, 9.299, 6.008], [9.337, 2.817, 8.012], [10.012, 9.203, 4.551], [7.568, 2.32, 10.34], [8.255, 6.798, 5.791], [6.709, 4.59, 6.704], [3.676, 0.779, 6.792], [6.907, 1.574, 6.213], [8.545, 0.545, 3.235], [1.985, 2.318, 1.149], [6.422, 10.936, 9.643], [0.197, 4.981, 10.357], [2.391, 6.16, 4.161], [8.961, 5.63, 1.445], [4.878, 9.475, 10.429], [6.749, 5.295, 3.628], [8.923, 3.434, 4.823], [1.843, 10.693, 3.855], [2.288, 0.066, 0.626], [6.162, 7.283, 6.907], [1.411, 9.853, 6.008], [4.778, 3.051, 2.64], [9.881, 1.114, 0.635]]}}, "run_times": ["melt and quenches on learned NEPs in LAMMPS, and an anneal on PET-MAD-S 1.6, 6 runs (100 atoms): 2,924 to 5,000 s each on 4 vCPUs (AMD EPYC).", "r²SCAN+rVV10 relaxation in VASP, 6 runs (100 atoms): 364 to 994 s each on 16 vCPUs (AMD EPYC, Intel Xeon).", "r²SCAN response to a field in VASP, with no result, 2 runs: 68 to 94 s each on 16 vCPUs (AMD EPYC).", "r²SCAN+rVV10 elastic constants in VASP, 5 runs (100 atoms): 770 to 1,219 s each on 16 vCPUs (AMD EPYC, Intel Xeon).", "HSE06 levels in VASP, 4 runs (100 atoms): 116 to 158 s each on 16 vCPUs (AMD EPYC).", "r²SCAN optical spectrum in VASP, 4 runs (100 atoms): 286 to 702 s each on 16 vCPUs (AMD EPYC, Intel Xeon).", "r²SCAN response to a field in VASP, 2 runs (100 atoms): 1,793 to 1,983 s each on 16 vCPUs (AMD EPYC).", "r²SCAN+rVV10 force constants in VASP, 2 runs (100 atoms): 514 to 782 s each on 16 vCPUs (AMD EPYC, Intel Xeon).", "r²SCAN+rVV10 elastic constants in VASP, with no result: 357 s on 16 vCPUs (AMD EPYC)."]}